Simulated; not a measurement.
{"material": "amorphous Ta₅₂Ge₂₆Ti₂₂ oxide", "nominal_atomic_percent": {"Ge": 7.98, "O": 69.33, "Ta": 15.95, "Ti": 6.75}, "how_its_cells_were_made": "The learned potential PET-MAD-S 1.6 cooled 6 melts of about 100 atoms (starting temperature 3600 to 4300 K) at 79 to 94 K/ps, with its pressure corrected to DFT's, to 45% of their starting temperature, and then to 300 K in a few ps. VASP, in r²SCAN+rVV10 without spin, then relaxed each glass's atoms and volume at 0 K. Springs kept the hot anions from pairing. So fast a quench leaves more disorder than a real glass has, and the composition may really crystallise or unmix.", "cell": "Number 4 of 6. One cell's values scatter about the glass's.", "atoms_in_the_cell": {"Ge": 8, "O": 70, "Ta": 16, "Ti": 7}, "structure": {"method": "A learned potential's quench, last relaxed in r²SCAN+rVV10 by our DFT code.", "cubic_cell_side_angstrom": 11.506, "positions_angstrom": {"Ge": [[7.61, 1.28, 9.89], [2.04, 10.32, 4.46], [2.45, 4.67, 3.19], [3.01, 2.36, 1.2], [1.09, 0.32, 0.11], [9.16, 5.82, 1.93], [6.2, 8.57, 10.99], [11.33, 8.88, 2.78]], "O": [[10.62, 0.41, 4.14], [8.82, 7.01, 0.6], [4.33, 2.77, 0.06], [10.48, 9.59, 6.6], [1.0, 1.72, 7.4], [5.36, 11.34, 2.19], [2.44, 3.76, 9.09], [3.17, 5.65, 0.07], [0.2, 2.68, 2.28], [4.4, 7.46, 8.43], [6.65, 0.77, 11.21], [7.15, 9.55, 2.64], [8.25, 3.94, 7.65], [10.24, 5.46, 3.53], [5.76, 8.95, 6.88], [10.97, 2.79, 5.37], [9.44, 2.71, 3.27], [9.93, 9.75, 2.2], [1.33, 4.22, 4.42], [0.46, 5.52, 11.05], [8.23, 8.18, 5.43], [11.29, 10.41, 8.98], [5.61, 4.86, 7.14], [7.86, 9.11, 11.35], [2.74, 7.7, 1.76], [8.39, 0.56, 2.02], [6.73, 7.16, 10.05], [10.08, 0.68, 7.05], [8.73, 8.81, 8.62], [0.05, 7.65, 1.55], [8.75, 7.3, 2.98], [5.25, 8.19, 0.82], [0.74, 7.97, 8.03], [1.29, 5.17, 1.93], [1.76, 8.94, 5.54], [11.08, 0.56, 0.91], [7.82, 10.64, 7.13], [1.32, 10.16, 11.21], [1.92, 7.7, 10.56], [1.45, 0.21, 5.29], [10.57, 6.62, 6.26], [6.76, 2.15, 6.0], [5.15, 8.26, 3.6], [5.99, 4.24, 4.47], [6.7, 1.26, 8.43], [8.25, 5.28, 5.36], [10.73, 8.23, 10.35], [9.25, 5.85, 9.58], [1.15, 9.98, 2.97], [8.92, 0.14, 9.61], [6.23, 11.11, 4.97], [3.38, 3.24, 2.67], [5.46, 9.68, 9.82], [6.24, 2.54, 2.03], [1.91, 3.28, 0.15], [8.34, 2.86, 10.13], [3.52, 5.95, 3.61], [10.96, 3.12, 10.4], [3.71, 10.46, 4.13], [5.17, 4.83, 9.75], [10.95, 8.06, 4.3], [2.45, 0.73, 1.2], [10.05, 4.57, 1.11], [7.25, 6.85, 7.58], [5.35, 5.57, 1.76], [1.25, 1.18, 10.09], [11.0, 3.78, 8.09], [4.77, 11.24, 7.43], [2.67, 9.7, 8.66], [7.81, 4.86, 2.42]], "Ta": [[10.12, 1.1, 2.52], [4.44, 7.15, 2.33], [6.43, 0.39, 6.7], [9.31, 6.73, 4.86], [9.67, 10.73, 8.14], [9.05, 7.64, 10.23], [1.48, 6.76, 0.64], [0.89, 2.66, 8.95], [0.15, 8.25, 6.3], [6.93, 4.05, 6.1], [3.59, 4.2, 10.56], [4.48, 9.53, 8.24], [9.43, 4.03, 9.08], [5.74, 6.23, 8.55], [11.06, 3.71, 3.75], [1.08, 9.09, 9.62]], "Ti": [[5.44, 10.19, 3.6], [6.19, 4.23, 2.66], [11.45, 1.11, 5.87], [7.52, 8.59, 7.03], [6.66, 0.89, 1.52], [0.11, 3.99, 0.42], [8.41, 8.81, 1.79]]}}, "density": {"method": "The volume that VASP's r²SCAN+rVV10 gave after the learned potential's quench.", "known_error": "It was 4% from the measured density (root mean square) in 45 oxide glasses and dense films.", "g_per_cm3": 5.38}, "thermal_conductivity": {"method": "Calculated by the harmonic theory of Allen and Feldman, in r²SCAN+rVV10 without spin, by our plane-wave PAW DFT code. That relaxed the cell's atoms again at its volume, to 0.003 eV/Å, and found its force constants by perturbation theory, at 500 eV and Γ. They were interpolated to 4×4×4 wavevectors, with the long-ranged forces of the Born charges. A mode's diffusivity sums its couplings to the others by the heat flux, and we gave that sum's delta function a Gaussian's standard deviation of 1.1 meV, which is four spacings of the lower half of the modes. The modes have Bose–Einstein statistics, and the structure is frozen at every temperature. Anharmonicity, the long free paths of sound waves, any electrons' heat and a film's interfaces are left out.", "known_error": "It usually reads low, and it failed its check on films. For about 55 bulk oxide glasses at room temperature, it gave a median 0.8 of the measured value, and 0.65 to 1.1 for eight in ten. About a quarter of those were measured as diffusivities, which we multiplied by our own heat capacities. For 19 oxide and nitride films the median was 0.8 too, but that range was 0.5 to 1.6, and it predicted the changes between one laboratory's films no better than assuming none. In–Zn and In–Ga–Zn oxides read 0.45 to 0.75, and no oxide of Hf or Zr could be checked. Other temperatures are nearly unchecked, and the cold values can be much lower still, as Si₃N₄'s was at 100 K.", "at_300_k_w_per_m_k": 0.578, "along_x_y_and_z_at_300_k_w_per_m_k": [0.561, 0.584, 0.589], "by_temperature_w_per_m_k": {"100 K": 0.326, "150 K": 0.425, "200 K": 0.492, "250 K": 0.541, "300 K": 0.578, "400 K": 0.628, "500 K": 0.658, "600 K": 0.677}}, "dielectric_response": {"method": "Perturbation theory in r²SCAN+rVV10 by our DFT code, on a shifted 2×2×2 mesh, with the ions' part from the harmonic modes at Γ. One soft mode can dominate that part in a cell.", "known_error": "These weren't themselves checked against measurements. In 356 oxide cells both constants were a median 2% above those of a method in VASP, whose static constant erred by about 25% against measured oxides. That one was 1.6 to 1.8 times too high for five of nine films with much La or Zr, and only 0.4 to 0.6 of the four highest measured constants, those of Nb₂O₅, SrTa₂O₆, LaLuO₃ and a bismuth borate.", "electronic_dielectric_constant": 3.66, "static_dielectric_constant": 12.1, "mean_born_charges_e": {"Ge": 3.78, "O": -2.24, "Ta": 5.8, "Ti": 4.84}}, "run_times": ["r²SCAN+rVV10 relaxation, perturbation theory with a field and Allen–Feldman sums in our DFT code (101 atoms): 686 s on 16 vCPUs (AMD EPYC)."]}